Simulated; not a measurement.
{"formula": "SrCaNF", "space_group": "R3m", "property": "point defect", "of": {"defect": "Ca on Sr's site"}, "method": {"name": "HSE06 supercell at one k-point, with the atoms held where r²SCAN left them after a search in PBEsol, and corrected for its size", "program": "VASP 6.6.1, with our DFT code for the band gap and the permittivities, and pydefect 0.10.1 for the correction"}, "notes": ["Charges from +2 to −2 were calculated, in a supercell of 48 atoms whose images lie 9.6 Å apart. There, at one mean-value k-point, away from Γ, VASP relaxed 16 defect structures with PBEsol, and then, with r²SCAN, the best at each charge that the defect held. A relaxation stops, often at its first step in the second functional, once it is predicted to gain under 4 meV more in the first or 8 meV in the second, and that gain is counted. One that runs out of steps may have up to 50 meV left. The size correction (after Kumagai and Oba) uses a static permittivity of 12 to 22 by axis.", "An electron that might trap itself beside it wasn't sought. Only the nearest neighbours are listed, so longer bonds may be left out.", "The remaining notes are on the crystal's structure and ground state.", "The gap in r²SCAN is typically 20 to 30% too narrow, by our tests."], "caution": "Some of these results are doubtful; see the notes after them.", "values": {"host_band_gap_eV": 2.85, "stable_charges": null, "transition_levels": [{"charges": "+1/0", "above_valence_band_eV": null, "below_conduction_band_eV": null}]}, "structure": {"cell": {"a": 3.644, "c": 17.791}, "sites": [["Sr", "3a", 0, 0, 0], ["Ca", "3a", 0, 0, 0.4805], ["N", "3a", 0, 0, 0.7462], ["F", "3a", 0, 0, 0.2378]], "relaxed_in": "r²SCAN", "starting_structure": "a calculated one from the Open Quantum Materials Database"}, "ground_state": {"method": "r²SCAN", "program": "our DFT code", "energy_above_hull_meV_per_atom": 21, "magnetic_order": "none"}, "notes_on_the_results": {"notes": ["VASP then ran HSE06 on four of the defect's structures and on the perfect cell, with the atoms held. Those are the states that were stable in r²SCAN or might become so, and the hybrid hasn't tested any other charge. The valence-band top is the perfect cell's highest level, moved by r²SCAN's step from its k-point to the true top, and the gap of 2.9 eV is HSE06's by our DFT code.", "The study in r²SCAN has these doubts. A hole traps itself beside it by 0.54 eV, and in the perfect crystal by 0.49 eV, so the defect hardly binds it, and the energy and levels at a charge of +1 aren't counted. The hybrid ran only on its structures, so a level beside a charge of +1 isn't settled here either.", "As the Fermi level rises through the gap, the defect's charge seems to go from +1 to 0. (+1/0) isn't settled, and came out 0.37 eV above the valence-band top and 2.48 eV below the conduction-band bottom. No negative state was found to be stable in the gap (though the crossing (0/−1) lies only 0.11 eV inside the conduction band).", "Counting from the valence-band top, the study from r²SCAN's energies, in the same gap, has (+1/0) at 0.54 eV. That study's energy at a charge of +1 isn't plain r²SCAN's, whose self-interaction tends to spread a carrier. The trapped hole's energy is taken from its orbital, as calculated in the same structure without that carrier. Not all of that study's levels are settled.", "At a charge of 0, it has 3 N at 2.42 Å and 3 F at 2.68 Å, where Sr had 3 N at 2.54 Å and 3 F at 2.70 Å. At a charge of +1, with one unpaired electron and 70% of the atoms' spin on one N, it has 3 N at 2.43 Å and 3 F at 2.60 to 2.73 Å, where Sr had 3 N at 2.54 Å and 3 F at 2.70 Å.", "With self-interaction taken out, the study in r²SCAN traps a hole 0.54 eV from the valence-band top, at a charge of +1. Methods can differ by half an eV or more on such a carrier, even on one structure.", "HSE06 often makes so wide a gap too narrow, by a few tenths of an eV or, in the widest, by over 2 eV, so levels may lie further from one edge or both than is given, and one just inside the true gap may be missed."], "on_the_method": {"known_error": "This sort of defect wasn't checked systematically, but donors' levels deeper than 0.1 eV were 0.3 eV from measured ones on average, and anion vacancies' 0.5 eV."}}, "run_times": {"this_property": ["Our DFT code, r²SCAN single point (4 atoms, 196 k-points): 6 s on 4 vCPUs (Intel Xeon).", "Our DFT code, HSE06 single point with band energies (4 atoms, 196 k-points, bands at 2 k-points): 16 s on 16 vCPUs (AMD EPYC).", "Our DFT code, r²SCAN single point with band energies (4 atoms, 256 k-points, bands at 4 k-points): 6 s on 4 vCPUs (Intel Xeon).", "Our DFT code, r²SCAN DFPT Γ-point phonons, permittivity and Born charges with their ground state (4 atoms, 242 k-points, further k-points of its own for the field's response): 27 s on 4 vCPUs (Intel Xeon).", "pydefect, finite-size charge corrections, 24 runs: 1 to 6 s each on 4 vCPUs, summing to 46 s.", "Its runs, timed or not, include those on the perfect crystal, and the semilocal search for the defect's structures."]}}